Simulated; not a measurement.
{"formula": "Hf5Fe4Ag", "space_group": "P4/mmm", "property": "magnetic ground state among collinear orders", "method": {"name": "r²SCAN", "program": "dft", "known_error": "On metals of V to Ni other than oxides and halides in our tests, it told rightly whether a magnet has a net moment or is an antiferromagnet in 82 of 96, made strong magnets' net moments 14% too large on average, and gave moments to 13 of 22 that have no magnetic order. Its competing phases and elements may have used any of our builds. Put on one zero, their energies agreed within 0.13 meV per atom in nine of ten, but about one magnetic run in fifty ended in another state."}, "notes": ["The moments are spins alone, and a site's is that within a sphere whose radius is about 0.4 of its atom's shortest bond.", "A label such as Hf3 counts that element's sites, in the structure's order.", "The values with spin–orbit coupling rest on a further run, with no atom moved and the spins started along c. All the others leave it out.", "r²SCAN puts the magnetic metals Cr, Fe and Co too low in energy beside many of their compounds, so one that has been made can seem unstable, most of all where that element is among its competing phases.", "Plain r²SCAN's moments in the antiferromagnetic metals that we tested were about right where the measured ones are large, but 1 to 2 μB too high where those are about 2 μB or less. Plain r²SCAN also gives moments, small or large, to many metals that have no magnetic order."], "caution": "Some of these results are doubtful; see the notes after them.", "structure": {"cell": {"a": 3.154, "c": 16.455}, "sites": [["Hf", "1a", 0, 0, 0], ["Hf", "2g", 0, 0, 0.1885], ["Hf", "2g", 0, 0, 0.3774], ["Fe", "2h", 0.5, 0.5, 0.0948], ["Fe", "2h", 0.5, 0.5, 0.2871], ["Ag", "1d", 0.5, 0.5, 0.5]], "relaxed_in": "r²SCAN", "starting_structure": "a calculated one from the Alexandria database"}, "values": {"magnetic_order": "antiferromagnetic", "kind_of_order_is_decided_in_this_method": false, "net_moment_μB_per_formula_unit": 0.0, "site_moments_μB": {"Hf3": [0.19, -0.19], "Fe1": [1.03, -1.03], "Fe2": [1.36, -1.36]}, "with_spin_orbit": {"sizes_of_spin_moments_μB": {"Hf": {"from": 0.0, "to": 0.19}, "Fe": {"from": 0.9, "to": 1.42}}}, "without_it_on_the_same_k_points": {"sizes_of_spin_moments_μB": {"Hf": {"from": 0.0, "to": 0.19}, "Fe": {"from": 0.92, "to": 1.43}}}, "list_of_orders": [{"order": "spins opposed in none of the Fe1–Fe1 pairs at 3.11 Å, none at 3.14 Å, none of the Fe1–Fe2 pairs at 3.18 Å, all of the Fe2–Fe2 pairs at 7.01 Å and none at 7.03 Å (0.2 to 1.4 μB on Fe)", "energy_meV_per_magnetic_atom": -7.2}, {"order": "spins opposed in all of the Fe2–Fe2 pairs at 7.01 Å and none at 7.03 Å (1.4 μB on only half of the Fe)", "energy_meV_per_magnetic_atom": -7.2}, {"order": "the ground state's order (spins opposed in all of the Fe1–Fe1 pairs at 3.11 Å, none at 3.14 Å, all of the Fe1–Fe2 pairs at 3.18 Å, all of the Fe2–Fe2 pairs at 7.01 Å and none at 7.03 Å)", "energy_meV_per_magnetic_atom": -7.1}, {"order": "parallel spins (1.4 μB on only half of the Fe)", "energy_meV_per_magnetic_atom": 0}]}, "ground_state": {"method": "r²SCAN", "program": "dft", "energy_above_hull_meV_per_atom": 83}, "notes_on_the_results": {"notes": ["By their coarse meshes of k-points, the list's energies can be several meV off.", "The magnetic order is undecided, since the lowest states are too close to rank with confidence. One of them has a net moment of 1.0 μB per formula unit, and the values are for another. Spins are opposed in all of the Fe1–Fe1 pairs at 3.12 Å and in none at 3.15 Å. The spins form alternating (001) layers, 3.1 to 7.0 Å apart.", "This is the lowest state found from 35 collinear starts. The list's distances and energies, per Fe, are from rougher runs with fewer k-points, on the structure relaxed from parallel spins. With the two compared states relaxed and with the full k-points, this state lies 10.8 meV per Fe below parallel spins. The order that is lowest in the list has no final run to set against this one, so the pattern of the opposed spins is in doubt. The list leaves out further states, from −6.4 up."]}}